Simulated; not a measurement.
{"formula": "CdTe", "space_group": "P6_422", "property": "surface energy and band edges", "of": {"face": "(1 0 -1 0)", "termination": "half a plane of Cd2Te2, with CdTe at 1.96 Å beneath it as cut"}, "method": {"name": "r²SCAN+rVV10 on a slab", "program": "dft"}, "notes": ["The cut leaves half of one plane on each side, and a face that ends in a whole plane can have very different values.", "The cut breaks 8.5 Cd–Te (2.85 Å) bonds per nm², for the two new faces together.", "The slab is bare and stoichiometric. A learned potential (PET-OMat) chose its cut and starting positions, from which r²SCAN+rVV10 relaxed it.", "The values leave out spin–orbit coupling.", "The remaining notes are on the crystal's structure and ground state.", "A real form can lie above another if it is made at high pressure or temperature. DFT can also misrank two forms, as r²SCAN puts rutile above anatase, and hcp Co above bcc.", "Without spin–orbit coupling, a narrow gap in r²SCAN+rVV10 of a compound of Sb, Te, Hg or Tl can be too wide as well as too narrow."], "caution": "Some of these results are doubtful; see the notes after them.", "values": {"surface_energy_J_per_m2": null, "ionisation_energy_eV": null, "electron_affinity_eV": null}, "structure": {"cell": {"a": 4.526, "c": 10.426}, "sites": [["Cd", "3c", 0.5, 0, 0], ["Te", "3d", 0.5, 0, 0.5]], "relaxed_in": "r²SCAN+rVV10", "starting_structure": "a calculated one from the Materials Project", "slab": {"atoms": 24, "thickness_A": 15.7, "surface_cell": {"a": 4.53, "b": 10.43, "gamma": 90.0}}}, "ground_state": {"method": "r²SCAN+rVV10", "program": "dft", "energy_above_hull_meV_per_atom": 72, "magnetic_order": "none"}, "notes_on_the_results": {"notes": ["More than 3.5 Å below the face, neighbouring atoms move 0.5 Å against each other as the slab relaxes, so it may no longer be a piece of this crystal. So its figures are unreliable, and none is given as a value.", "The remaining notes are on the crystal's structure and ground state.", "The crystal's relaxation began in space group P3_121 with 6 atoms in the primitive cell, and ended within 0.03 Å of the higher symmetry of space group P6_422.", "The crystal lies 72 meV per atom above another structure of this formula, a measured one (COD 9008840) in space group F-43m."], "on_the_method": {"known_error": "None applies, since it gives no value."}}, "run_times": {"this_property": ["The learned potential PET-OMat, first guess at the structure, which DFT may not use (6 atoms): 8 s on 4 vCPUs (AMD EPYC).", "The learned potential PET-OMat, screening and relaxations of candidate slabs, 3 runs (at most 128 atoms): from 58 s (1 face) to 5.9 min (13 faces) on 16 vCPUs (AMD EPYC), summing to 8.7 min.", "r²SCAN+rVV10 relaxation in a fixed cell, 5 runs (cell with vacuum): from 41 s (24 atoms, 15 k-points, 5 steps) to 8.1 min (96 atoms, 6 k-points, 8 steps) on 16 vCPUs (AMD EPYC), summing to 15 min.", "r²SCAN+rVV10 single point, 7 runs: from 17 s (12 atoms, 128 k-points) to 3.0 min (96 atoms, 8 k-points, cell with vacuum) on 16 vCPUs (AMD EPYC), summing to 7.6 min.", "r²SCAN+rVV10 single point, 2 runs (6 atoms): 25 s (189 k-points) and 29 s (231 k-points) on 4 vCPUs (AMD EPYC).", "r²SCAN+rVV10 single point with band energies, 2 runs (cell with vacuum): 2.0 min (42 atoms, 21 k-points, bands at 18 k-points) and 5.9 min (96 atoms, 8 k-points, bands at 10 k-points) on 16 vCPUs (AMD EPYC).", "r²SCAN+rVV10 single point with band energies, 2 runs (6 atoms, bands at 1 k-point): 6 s (144 k-points) and 9 s (72 k-points) on 4 vCPUs (AMD EPYC).", "HSE06 single point with band energies (6 atoms, 72 k-points, bands at 1 k-point): 29 s on 16 vCPUs (AMD EPYC).", "HSE06 single point (30 atoms, 8 k-points, cell with vacuum): 4.3 h on 16 vCPUs (AMD EPYC).", "Together these used 80 vCPU-hours.", "These runs were for 3 cuts of its faces together."]}}